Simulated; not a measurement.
{"formula": "Ra2HgSb2", "space_group": "Ibam", "property": "relaxed structure and formation energy", "method": {"name": "r²SCAN+rVV10", "program": "our DFT code", "known_error": "On compounds with a large volume per atom in our tests, it missed measured formation enthalpies by 0.06 eV per atom and volumes by 1.7% on average."}, "notes": ["A learned potential took the relaxation's first steps, and DFT finished it. No distortion of lower symmetry was looked for, except any that an order of spins or orbitals brings, so the crystal may be unstable against one.", "The values with spin–orbit coupling rest on a further run, with no atom moved. All the others leave it out. In our tests on six compounds, our DFT code and VASP differed by 0.01 eV per atom on average in the coupling's effect on the formation energy.", "The hull is built from a list of measured and predicted phases of these elements, in the same method. Most of those were relaxed by a learned potential and then loosely by DFT, which in a few left the potential's cell as it was.", "The formation energy is relative to bcc Ra, solid Hg and rhombohedral Sb.", "Nearly all the compounds of Ra from which the hull is built are copies of like elements' compounds, so a missing competing phase is likelier than usual.", "Radium has no stable isotope, so this crystal is radioactive.", "Its two gaps alone don't show whether spin–orbit coupling has inverted the bands.", "With spin–orbit coupling a gap in r²SCAN+rVV10 is usually too narrow, unless the bands are inverted, so it needn't be nearer the real one than the gap without."], "caution": "Some of these results are doubtful; see the notes after them.", "structure": {"cell": {"a": 7.471, "b": 14.706, "c": 7.326}, "sites": [["Ra", "8j", 0.2042, 0.3635, 0], ["Hg", "4a", 0, 0, 0.25], ["Sb", "8j", 0.2137, 0.1144, 0]], "relaxed_in": "r²SCAN+rVV10", "before_relaxation": {"source": "a guess, made by putting other elements into another crystal's structure, with its cell estimated from like compounds, by learned potentials and a fit to DFT's volumes", "space_group": "Ibam", "cell": {"a": 7.552, "b": 14.782, "c": 7.499}, "sites": [["Ra", "8j", 0.205, 0.3649, 0], ["Hg", "4a", 0, 0, 0.25], ["Sb", "8j", 0.2137, 0.1152, 0]]}}, "values": {"formation_energy_eV_per_atom": -0.919, "energy_above_hull_meV_per_atom": 0, "cohesive_energy_eV_per_atom": 2.86, "band_gap_eV": 0.31, "gap_is_direct": false, "least_direct_gap_eV": 0.48, "density_g_per_cm3": 7.39, "volume_Å3_per_atom": 40.25, "magnetic_order": "none", "formation_energy_with_spin_orbit_eV_per_atom": -0.934, "band_gap_with_spin_orbit_eV": 0.09, "least_direct_gap_with_spin_orbit_eV": 0.33, "dimensions_of_bonding": 3, "is_polar": false, "nearest_neighbours_Å": {"Hg–Sb": 2.96, "Ra–Hg": 3.5}, "neighbours": {"Ra": "2 Hg at 3.50 Å and 6 Sb at 3.66 to 3.82 Å", "Hg": "4 Sb at 2.96 Å and 4 Ra at 3.50 Å", "Sb": "2 Hg at 2.96 Å (77° apart) and 6 Ra at 3.66 to 3.82 Å"}, "shortest_distances_of_other_pairs_Å": {"Hg–Hg": 3.66}, "lowest_mixture_of_other_formulas": [{"formula": "Ra3Hg2Sb4", "space_group": "C2/m", "share_of_atoms": 0.5, "formation_energy_eV_per_atom": -0.815, "structure_is_by_analogy": true}, {"formula": "Ra5Sb4", "space_group": "Cmce", "share_of_atoms": 0.3, "formation_energy_eV_per_atom": -1.175, "structure_is_by_analogy": true}, {"formula": "Ra3Hg4Sb2", "space_group": "C2/m", "share_of_atoms": 0.2, "formation_energy_eV_per_atom": -0.73, "structure_is_by_analogy": true}], "energy_above_that_mixture_meV_per_atom": -13}, "notes_on_the_results": {"notes": ["With a gap as narrow as this crystal's, r²SCAN+rVV10 can put the wrong valley lowest, as it does in Ge.", "Another structure of this formula, one built by analogy with a form of Ba₂HgSb₂, in space group Cmc2_1, lies 13 meV per atom above the crystal.", "The relaxed crystal is itself among the listed phases, one built by analogy with a form of Ba₂ZnSb₂.", "No moments survive from a start with parallel spins.", "The band gap is indirect, from Γ to a point near k = (0, 1, 0.2). The least direct gap lies at a point near k = (0, 1, 0.16). Here k is in the reciprocal axes of the conventional cell.", "In r²SCAN+rVV10, a gap as narrow as this crystal's is often half the real one, or less."]}, "run_times": {"relaxation_and_ground_state": ["The learned potential PET-MAD, first guess at the structure, which DFT may not use (10 atoms): 12 s on 4 vCPUs (Intel Xeon).", "Our DFT code, r²SCAN+rVV10 single point, 5 runs (10 atoms): from 34 s (32 k-points, light settings) to 1.8 min (3×3×3 k-mesh, spin-polarised) on 4 vCPUs (Intel Xeon), summing to 6.1 min.", "Our DFT code, r²SCAN+rVV10 relaxation, 2 runs (10 atoms): 25 s (96 k-points, 2 steps) and 82 s (48 k-points, 9 steps) on 16 vCPUs.", "Our DFT code, r²SCAN+rVV10 single point with band energies (10 atoms, 72 k-points, bands at 76 k-points): 26 s on 16 vCPUs (Intel Xeon).", "Our DFT code, r²SCAN+rVV10 single point with band energies (10 atoms, 72 k-points, bands at 12 k-points): 87 s on 4 vCPUs (Intel Xeon).", "Our DFT code, r²SCAN+rVV10+SOC single point with band energies, 2 runs (10 atoms, 32 k-points): 46 s (bands at 13 k-points) and 10 min (with a search for the band edges over many further k-points) on 16 vCPUs.", "Together these used 4.1 vCPU-hours."]}}